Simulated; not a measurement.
{"formula": "Sc2NbNi9", "space_group": "P4/mmm", "property": "electric field gradients and quadrupole couplings", "method": {"name": "r²SCAN", "program": "dft", "known_error": "In our tests on 74 crystals, none a known magnet or with a U, 83 quadrupole couplings lay typically 10% from the measured ones, but small ones can be far off, and in four salts with nearly degenerate d orbitals Fe's Mössbauer splittings were mostly 1.6 to 3 times too large."}, "notes": ["The gradients are those of the magnetic state, whose order, uneven filling of the orbitals or slight distortion can give a site a gradient or an asymmetry that the structure's symmetry forbids."], "caution": "Some of these results are doubtful; see the notes after them.", "structure": {"cell": {"a": 3.653, "c": 11.003}, "sites": [["Sc", "2g", 0, 0, 0.3352], ["Nb", "1a", 0, 0, 0], ["Ni", "1c", 0.5, 0.5, 0], ["Ni", "2e", 0, 0.5, 0.5], ["Ni", "2h", 0.5, 0.5, 0.3296], ["Ni", "4i", 0, 0.5, 0.1606]], "relaxed_in": "r²SCAN", "starting_structure": "a calculated one from the Alexandria database"}, "values": {"sites": null}, "ground_state": {"method": "r²SCAN", "program": "dft", "energy_above_hull_meV_per_atom": 5, "magnetic_order": "ferromagnetic", "kind_of_order_is_decided_in_this_method": false}, "notes_on_the_results": {"notes": ["The gradients are for atoms at rest. Vzz is the tensor's principal value of largest size, in 10²¹ V/m², and η its asymmetry. C_Q is the size of eQVzz/h, for ⁹³Nb, which has spin 9/2 and Q = −320 mb (Stone, IAEA, INDC(NDS)-0833, 2021). A site's number counts its element's sites in the structure's order. None is given as a value, since a gradient at Nb didn't settle.", "The gradient at Nb didn't settle, since its Vzz of about −0.19 changes by 0.14 on a coarser mesh of k-points.", "Vzz at other sites: Sc −0.03, Ni1 −3.73, Ni2 −3.00, Ni3 −3.08, Ni4 −3.17. Vzz at Sc is unsure, since it changes much with the k-points.", "At another element's site that isn't called unsure, a coarser mesh of k-points may change the gradient by up to a quarter, or by 0.04 × 10²¹ V/m² where it is small.", "The remaining notes are on the crystal's structure and ground state.", "The magnetic order is undecided, since no order with opposed spins was tried. DFT often gives a metal weak moments that the real one lacks, so this one's may not be real."]}, "run_times": {"this_property": ["r²SCAN single point with electric field gradients, 2 runs (12 atoms, spin-polarised): 42 s (588 k-points) and 79 s (1,296 k-points) on 16 vCPUs (AMD EPYC)."]}}